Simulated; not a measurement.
{"formula": "AgCuBr4", "space_group": "C2/c", "property": "magnetic ground state among collinear orders", "method": {"name": "r²SCAN+U+rVV10 (U = 3 eV on Cu)", "program": "dft", "known_error": "It can choose the wrong order, or give one to a crystal that really has none, and on three antiferromagnets of divalent Cu in our tests, r²SCAN with a U made the strongest coupling 1.3 to 1.9 times the measured one. Its competing phases and elements may have used any of our builds. Put on one zero, their energies agreed within 0.13 meV per atom in nine of ten, but about one magnetic run in fifty ended in another state."}, "notes": ["The moments are spins alone, and a site's is that within a sphere whose radius is about 0.4 of its atom's shortest bond.", "A label such as Br1 counts that element's sites, in the structure's order.", "In our tests on five chlorides and bromides, the gap in r²SCAN with a U was up to 1.5 eV too narrow.", "Where Cu is beyond divalent, the gap and the moments can be false: r²SCAN with a U gave both to LaCuO₃, whose films are paramagnetic metals (Wang et al., arXiv:2504.07369, 2025)."], "caution": "Some of these results are doubtful; see the notes after them.", "values": {"magnetic_order": "antiferromagnetic", "kind_of_order_is_decided_in_this_method": true, "net_moment_μB_per_formula_unit": 0.0, "site_moments_μB": {"Ag": [0.2, -0.2], "Cu": [0.47, -0.47], "Br1": [0.15, -0.15, 0.01, -0.01], "Br2": [0.17, -0.17, 0.02, -0.02]}, "list_of_orders": [{"order": "the ground state's order (spins opposed in half of the Ag–Cu pairs at 3.60 Å, none of the Cu–Cu pairs at 4.09 Å, half of the Ag–Cu pairs at 4.12 Å, none at 6.29 Å and half at 6.31 Å)", "energy_meV_per_magnetic_atom": -21}, {"order": "spins opposed in half of the Ag–Cu pairs at 3.60 Å, half of the Cu–Cu pairs at 4.09 Å, all of the Ag–Cu pairs at 4.12 Å, half at 6.29 Å and half at 6.31 Å", "energy_meV_per_magnetic_atom": -20}, {"order": "spins opposed in half of the Ag–Cu pairs at 3.60 Å, half of the Cu–Cu pairs at 4.09 Å, none of the Ag–Cu pairs at 4.12 Å, half at 6.29 Å and half at 6.31 Å", "energy_meV_per_magnetic_atom": -19.8}, {"order": "parallel spins (no moment on Ag)", "energy_meV_per_magnetic_atom": 0}]}, "structure": {"cell": {"a": 7.21, "b": 14.214, "c": 7.278, "beta": 120.02}, "sites": [["Ag", "4e", 0, 0.1811, 0.25], ["Cu", "4e", 0, 0.6838, 0.25], ["Br", "8f", 0.238, 0.1935, 0.754], ["Br", "8f", 0.2308, 0.4378, 0.7489]], "relaxed_in": "r²SCAN+U+rVV10 (U = 3 eV on Cu)", "starting_structure": "a calculated one from the Alexandria database"}, "ground_state": {"method": "r²SCAN+U+rVV10", "program": "dft", "energy_above_hull_meV_per_atom": 12}, "notes_on_the_results": {"notes": ["By their coarse meshes of k-points, the list's energies can be several meV off.", "Spins are parallel out to 4.08 Å, and opposed in half of the Cu–Cu pairs at 6.37 Å and in all at 6.55 Å. The pairs that Br bridges at over 140° are Ag–Br–Cu at 6.30 Å (173°), half opposed.", "This is the lowest state found from 28 collinear starts. The list's distances and energies, per Cu, are from rougher runs with fewer k-points, on the structure relaxed from parallel spins. With the two compared states relaxed and with the full k-points, this state lies 23 meV per Cu below parallel spins. The list leaves out further states, from −19.7 up.", "By our own fit to the orders' energies, the couplings compete. So a non-collinear order, which this search leaves out, may be lower.", "In its magnetic order, a distortion strains the crystal by up to 0.8% and shifts atoms by up to 0.03 Å, which is averaged out in the structure that is given.", "The electrons with a U may settle in several states, and this is the lowest that a search found in this cell."]}}